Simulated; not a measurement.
{"formula": "KMo6S8", "space_group": "R-3", "property": "relaxed structure and formation energy", "method": {"name": "r²SCAN", "program": "dft", "known_error": "On compounds other than oxides and halides in our tests, it missed measured formation enthalpies by 0.06 eV per atom and volumes by 1.6% on average. Its competing phases and elements may have used one too. Put on one zero, their energies agreed within 0.13 meV per atom in nine of ten, but about one magnetic run in fifty ended in another state."}, "notes": ["A learned potential took the relaxation's first steps, and DFT finished it. No distortion of lower symmetry was looked for, except any that an order of spins or orbitals brings, so the crystal may be unstable against one.", "The hull is built from a list of measured and predicted phases of these elements, in the same method. Most of those were relaxed by a learned potential and then loosely by DFT, which in a few left the potential's cell as it was.", "In our tests the cohesive energies of 22 transition metals missed by 0.4 eV per atom on average, and a compound carries its elements' errors in proportion.", "The states at the Fermi level are averaged over about 0.1 eV.", "A label such as S1 counts that element's sites, in the structure's order.", "The formation energy is relative to bcc K, bcc Mo and orthorhombic S₈.", "Our list of phases has no other structure of this formula, so none was compared."], "caution": "Some of these results are doubtful; see the notes after them.", "values": {"formation_energy_eV_per_atom": -0.901, "energy_above_hull_meV_per_atom": 29, "cohesive_energy_eV_per_atom": 4.79, "band_gap_eV": 0.0, "states_at_fermi_level_per_eV_per_atom": 0.52, "unenhanced_sommerfeld_coefficient_mJ_per_K2_per_mol_of_atoms": 1.24, "density_g_per_cm3": 4.89, "volume_Å3_per_atom": 19.71, "magnetic_order": "ferromagnetic", "kind_of_order_is_decided_in_this_method": false, "net_moment_μB_per_formula_unit": 1.33, "dimensions_of_bonding": 3, "is_polar": false, "nearest_neighbours_Å": {"Mo–S": 2.39, "K–S": 2.9}, "neighbours": {"K": "8 S (2 at 2.90 and 6 at 3.28 Å, the nearest two 180° apart) [KS₈ cube]", "Mo": "5 S at 2.39 to 2.60 Å and 4 Mo (2 at 2.65 and 2 at 2.71 Å)", "S1": "3 Mo at 2.39 Å and 1 K at 2.90 Å", "S2": "4 Mo at 2.46 to 2.60 Å and 1 K at 3.28 Å"}, "lowest_mixture_of_other_formulas": [{"formula": "MoS2", "space_group": "P6_3/mmc", "share_of_atoms": 0.5, "formation_energy_eV_per_atom": -0.977, "structure_is_from": "the Materials Project"}, {"formula": "KMo3S3", "space_group": "P6_3/m", "share_of_atoms": 0.467, "formation_energy_eV_per_atom": -0.946, "structure_is_from": "the Materials Project"}, {"formula": "Mo", "share_of_atoms": 0.033}], "energy_above_that_mixture_meV_per_atom": 29}, "measured": ["Measured: band gap 0 eV (Chevrel, a metal, no gap)."], "structure": {"cell": {"a": 9.356, "c": 11.699}, "sites": [["K", "3a", 0, 0, 0], ["Mo", "18f", 0.009, 0.1679, 0.4042], ["S", "6c", 0, 0, 0.2478], ["S", "18f", 0.0203, 0.3141, 0.5832]], "relaxed_in": "r²SCAN", "before_relaxation": {"source": "a calculated one from the Materials Project", "space_group": "R-3", "cell": {"a": 9.319, "c": 11.732}, "sites": [["K", "3a", 0, 0, 0], ["Mo", "18f", 0.0096, 0.1724, 0.3995], ["S", "6c", 0, 0, 0.245], ["S", "18f", 0.0196, 0.3133, 0.5812]]}}, "notes_on_the_results": {"notes": ["Through its 5 S, Mo shares edges with 5 Mo, and corners with 4 Mo (Mo–S–Mo 126 to 140°). That count leaves out K.", "The relaxed crystal is itself among the listed phases, one from the Materials Project, and the Materials Project or the COD lists a sample in its space group.", "The magnetic order is undecided, since a rougher run with opposed spins, which are slight within the atomic spheres, ended near or below parallel spins and wasn't followed up. DFT often gives a metal weak moments that the real one lacks, so this one's may not be real."]}, "run_times": {"relaxation_and_ground_state": ["r²SCAN single point, 2 runs (15 atoms): 12 s (175 k-points, light settings) and 19 s (32 k-points, spin-polarised) on 4 vCPUs (AMD EPYC).", "r²SCAN single point, 11 runs: from 7 s (15 atoms, 324 k-points) to 53 s (15 atoms, 175 k-points, spin-polarised, light settings) on 16 vCPUs (AMD EPYC), summing to 3.1 min.", "r²SCAN relaxation, 3 runs (15 atoms, 6 steps): from 12 s (128 k-points) to 25 s (324 k-points) on 16 vCPUs (AMD EPYC), summing to 60 s.", "r²SCAN single point with band energies, 3 runs (15 atoms, 324 k-points, spin-polarised): from 17 s (bands at 45 k-points) to 42 s (bands at 136 k-points) on 16 vCPUs (AMD EPYC), summing to 84 s.", "Together these used 91 vCPU-minutes."]}}